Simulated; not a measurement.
{"formula": "Ba6PtS5", "space_group": "C2/m", "property": "electronic permittivity and Born charges", "method": {"name": "HSE06 perturbation theory, with the ions held, on the structure from r²SCAN+rVV10", "program": "dft", "known_error": "In our tests of HSE06 on 19 crystals without moments, the electronic permittivity was typically 2% from the measured one, and at worst 35% too low."}, "notes": ["The indices and the reflectance, at normal incidence, hold well below the gap and above the vibrations, and the polarisability is by Clausius and Mossotti's relation. A single permittivity is a mean over directions, and the single index and the reflectance follow from the mean electronic permittivity. The principal indices are listed lowest first, and the birefringence is their spread.", "Tensors have x along a and y in the plane of a and b, and a Born tensor is that of the atom at its site's listed position, with a row for each direction of the field. An element's sites are numbered in the structure's order.", "The structure's stability wasn't tested in HSE06.", "The values leave out spin–orbit coupling.", "The remaining notes are on the crystal's structure and ground state.", "The gap in r²SCAN+rVV10 is typically 20 to 30% too narrow, by our tests.", "With spin–orbit coupling a gap in r²SCAN+rVV10 is usually too narrow, so it needn't be nearer the real one than the gap without."], "structure": {"cell": {"a": 7.816, "b": 13.538, "c": 7.816, "beta": 109.48}, "sites": [["Ba", "4i", 0.2498, 0, 0.7499], ["Ba", "8j", 0.2502, 0.3334, 0.7505], ["Pt", "2a", 0, 0, 0], ["S", "2d", 0, 0.5, 0.5], ["S", "4g", 0, 0.3336, 0], ["S", "4h", 0, 0.1673, 0.5]], "relaxed_in": "r²SCAN+rVV10", "starting_structure": "a calculated one from the Alexandria database"}, "values": {"electronic_permittivity": 4.84, "refractive_index": 2.2, "principal_refractive_indices": [2.2, 2.2, 2.201], "birefringence": 0.001, "reflectance_below_the_gap": 0.141, "electronic_polarisability_Å3_per_formula_unit": 52.3, "electronic_permittivity_tensor": [[4.84, 0, 0], [0, 4.84, 0], [0, 0, 4.84]], "born_charges_e": [{"site": "Ba1", "mean": 2.54, "tensor": [[2.64, 0, -0.14], [0, 2.44, 0], [-0.15, 0, 2.54]]}, {"site": "Ba2", "mean": 2.53, "tensor": [[2.48, 0.1, 0.07], [0.08, 2.58, 0.13], [0.07, 0.13, 2.53]]}, {"site": "Pt", "mean": -1.91, "tensor": [[-1.9, 0, 0], [0, -1.9, 0], [0.01, 0, -1.91]]}, {"site": "S1", "mean": -2.69, "tensor": [[-2.84, 0, 0.03], [0, -2.42, 0], [0.02, 0, -2.81]]}, {"site": "S2", "mean": -2.62, "tensor": [[-2.71, 0, 0], [0, -2.71, 0], [0, 0, -2.43]]}, {"site": "S3", "mean": -2.69, "tensor": [[-2.53, 0, -0.02], [0, -2.74, 0], [-0.01, 0, -2.81]]}]}, "ground_state": {"method": "r²SCAN+rVV10", "program": "dft", "energy_above_hull_meV_per_atom": 32, "magnetic_order": "none"}, "run_times": {"this_property": ["HSE06 single point (12 atoms, 18 k-points): 25 s on 16 vCPUs (Intel Xeon).", "HSE06 DFPT permittivity and Born charges with their ground state (12 atoms, 18 k-points, further k-points of its own for the field's response): 2.5 min on 32 vCPUs (Intel Xeon).", "Together these used 85 vCPU-minutes."]}}